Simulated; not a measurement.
{"material": "amorphous SiO₂/largely crystalline HfO₂ with an oxide layer of 75% C and 25% Ag", "family": "dipole layers between amorphous silica and largely crystalline hafnia", "design": {"dopant": "C", "codopant": "Ag", "share": 25}, "added_cations_1e14_per_cm2": {"Ag": 1.81, "C": 5.44}, "method": "Learned potentials made this structure. NEP89 quenched the two films, and PET-MAD relaxed them, and then, with every mass set to 25 u, melted the middle of the stack at 5000 K, held it at 3200 K for 4.5 ps, cooled it to 1400 K in 9 ps and then to 100 K, and relaxed it. r²SCAN at 500 eV (PAW, Γ point, dipole correction) then relaxed it for up to 12 steps, towards 0.12 eV/Å. Atoms tagged 0 stayed where the potentials put them, and those tagged 2 moved as one body. The undoped stacks' and crystalline oxides' values were calculated beforehand in the DFT code, with the same PAW files. A threshold shift is the vacuum step of a blank, which is the same stack with a layer of HfO₂, less this stack's. In trials with C alone, no chain of bonds joined the silica to the hafnia in 12 of 16 cells. The shift of such a cell is that of two separate faces with the oxide between them, and not of a bonded gate stack. About half of the carbon was free CO₂.", "check_against_measurements": "This method missed its check: for six elements, differences between mean shifts were 0.32 V off, where 0.25 was allowed and predicting no change gives 0.44. That supports a large change's direction, and not its size. The other quantities are unchecked. No measured shift was compared for Ag. No measured shift was compared for C.", "limits": "There is no silicon channel, gate metal or fixed charge, and the layer was put at the interface by hand. The potentials have no explicit long-range electrostatics. PET-MAD's energies favour large dipoles more than r²SCAN's do, so it probably exaggerates differences between layers. The slab's free faces can set its gap. The melt's height is fixed by an assumed volume for each oxide, which the added thickness mostly repeats.", "note": "This is one small glass. Its step scatters from glass to glass by 0.6 to 1.2 V, depending on the layer, so only the mean of many is a prediction. A state's shares are as the DFT code divides it among the atoms, and another division would give other shares.", "zero_of_the_shifts": "The blank only adds HfO₂ to HfO₂, which should shift nothing, yet its vacuum step lies 0.26 ± 0.05 V from that of the stack with no layer, for an unknown cause. So the zero of these shifts is unsure by about that much, and those from the blank were mostly more negative than the measured ones.", "threshold_shift_of_all_cells_V": {"mean": -0.97, "standard_error": 0.121, "cells": 117, "mean_from_the_stack_with_no_layer": -0.696}, "r2SCAN": {"vacuum_step_hafnia_less_silica_eV": -0.975, "slab_gap_eV": 3.246, "highest_filled_state_shares": {"Si": 0.0, "O": 0.45, "Hf": 0.03, "C": 0.01, "Ag": 0.51}, "lowest_empty_state_shares": {"Si": 0.0, "O": 0.39, "Hf": 0.61, "C": 0.0, "Ag": 0.0}, "threshold_shift_V": 0.124, "largest_force_left_eV_per_angstrom": 1.174, "dopants": {"Ag": {"effective_coordination_number": 3.46, "oxygen_bond_angstrom": 2.352, "share_of_its_oxygens_on_Si": 0.17, "share_of_its_oxygens_on_Hf": 0.67}, "C": {"effective_coordination_number": 2.26, "oxygen_bond_angstrom": 1.203, "share_of_its_oxygens_on_Si": 0.0, "share_of_its_oxygens_on_Hf": 0.36}}, "Si_O_Si_bridges": 48, "oxygens_on_one_Si": 0, "O_O_bonds": 0}, "structure_from_the_learned_potentials": {"cell_angstrom": [10.5, 10.5, 30.0], "elements": "Si O Si O O O O O O Si O O O O Si Si O Si O Si O O O O Si O Si Si O O Si O O Si Si Si O O O Si O Si O O O Si Si Si Si O O O O O O O O O O O Si Si O O Si O O Si O O O O O O O Hf Hf O O Hf O O O Hf O O Hf O Hf O O Hf O Hf O O Hf Hf O O Hf O O Hf O O O O Hf Hf Hf O O O O O Hf O Hf O O O O O O O O Hf Hf O O O Hf Hf Hf O O O O O O Hf Hf O C Ag O O O C O O C Ag O O O C O C O O O O C", "tags": "000101000011010100011110011110011111011001010010000110010001110111100011112121111121212121212111112212112121222211122122222112111221221212221222111111111111111111111", "positions_angstrom": [[9.522, 5.212, 6.434], [1.116, 10.161, 7.645], [8.882, 2.516, 6.428], [1.524, 9.875, 11.698], [2.77, 6.05, 5.602], [8.22, 2.917, 12.414], [8.828, 3.955, 5.651], [6.67, 3.954, 9.0], [2.35, 8.626, 5.72], [1.227, 9.735, 6.055], [0.45, 7.519, 12.46], [9.202, 5.472, 12.507], [7.623, 1.512, 6.16], [4.596, 8.316, 10.058], [9.323, 7.994, 6.374], [3.385, 4.425, 9.176], [2.025, 3.406, 5.34], [4.542, 7.228, 8.885], [2.175, 1.933, 7.39], [2.679, 0.393, 11.156], [8.617, 1.182, 10.483], [0.763, 1.861, 9.539], [2.367, 1.918, 11.586], [5.944, 7.46, 8.066], [6.15, 8.318, 6.686], [4.074, 10.31, 11.722], [9.463, 7.01, 12.017], [10.301, 8.004, 9.429], [2.794, 0.309, 9.53], [8.635, 5.38, 7.802], [1.447, 2.0, 5.933], [7.374, 9.363, 10.448], [6.211, 2.065, 10.916], [7.249, 9.142, 12.054], [9.257, 4.022, 11.762], [1.335, 2.853, 10.724], [1.71, 0.561, 5.212], [4.277, 3.12, 9.504], [5.789, 8.545, 12.427], [3.375, 7.465, 6.17], [9.518, 6.581, 5.592], [7.584, 1.623, 11.651], [7.717, 8.217, 6.266], [4.233, 5.767, 9.536], [3.365, 7.484, 7.796], [2.111, 4.739, 6.316], [1.6, 8.247, 11.585], [8.258, 4.146, 8.777], [6.875, 0.624, 7.327], [3.033, 4.495, 7.611], [9.944, 7.774, 7.88], [7.427, 0.238, 12.584], [0.226, 3.36, 11.776], [5.924, 9.937, 6.779], [8.842, 2.826, 8.025], [9.921, 9.541, 9.793], [4.935, 7.755, 5.715], [0.576, 4.932, 6.814], [10.242, 9.147, 5.686], [1.328, 7.836, 10.005], [8.504, 10.272, 9.701], [5.803, 2.657, 9.449], [5.98, 1.523, 8.319], [9.402, 7.035, 10.382], [4.409, 8.722, 11.598], [8.914, 4.28, 10.219], [8.363, 8.087, 12.554], [1.67, 0.915, 8.542], [10.326, 1.927, 6.056], [8.086, 10.448, 8.172], [2.058, 4.17, 10.088], [3.106, 7.868, 12.11], [6.674, 1.675, 18.726], [3.285, 6.592, 19.125], [1.427, 4.696, 24.783], [1.356, 0.052, 19.135], [8.432, 6.141, 23.253], [10.219, 1.133, 19.069], [8.37, 8.797, 20.249], [10.08, 7.859, 20.712], [5.211, 0.762, 14.192], [1.455, 8.995, 20.475], [6.675, 2.305, 22.777], [9.959, 2.328, 20.616], [1.42, 2.252, 24.721], [4.844, 6.337, 21.187], [3.175, 3.548, 24.36], [1.397, 6.439, 21.056], [6.677, 3.555, 24.364], [4.925, 1.055, 21.171], [4.93, 9.946, 24.78], [1.474, 5.4, 19.212], [10.174, 7.548, 22.762], [3.361, 2.225, 20.55], [8.41, 1.087, 21.176], [3.019, 1.055, 19.005], [7.185, 2.717, 17.153], [6.651, 2.064, 20.631], [6.68, 10.275, 22.967], [8.432, 9.953, 24.778], [0.158, 7.52, 17.058], [3.18, 5.019, 22.968], [8.59, 8.058, 17.19], [6.698, 7.703, 20.644], [10.176, 10.274, 22.956], [5.478, 2.842, 16.013], [3.174, 2.298, 22.772], [9.594, 7.705, 15.282], [4.93, 0.889, 23.258], [10.18, 8.802, 24.346], [1.427, 0.886, 23.245], [10.168, 2.302, 22.766], [5.171, 3.507, 20.511], [8.143, 3.532, 20.477], [8.548, 6.399, 21.164], [8.428, 2.26, 24.729], [4.93, 6.137, 23.256], [1.412, 1.424, 21.063], [3.181, 8.8, 24.35], [6.69, 7.553, 22.771], [3.183, 7.546, 22.767], [3.182, 10.271, 22.959], [4.924, 4.698, 24.788], [1.222, 5.888, 17.339], [10.482, 4.122, 19.735], [1.429, 7.505, 24.715], [6.184, 5.536, 12.226], [3.298, 7.828, 20.694], [8.58, 5.134, 19.37], [8.439, 7.509, 24.728], [6.679, 5.026, 22.974], [10.076, 6.736, 19.036], [8.428, 0.893, 23.251], [1.429, 6.132, 23.249], [4.771, 5.138, 19.448], [4.922, 2.255, 24.734], [2.892, 4.02, 19.621], [4.935, 7.506, 24.726], [8.429, 4.703, 24.785], [10.178, 5.019, 22.964], [5.015, 8.738, 20.335], [6.685, 8.803, 24.356], [10.175, 3.549, 24.356], [1.43, 9.946, 24.77], [2.95, 7.256, 15.408], [8.403, 10.268, 18.207], [2.428, 4.983, 13.345], [6.69, 5.291, 14.477], [3.515, 10.317, 15.456], [4.36, 0.308, 14.832], [8.371, 1.386, 16.505], [1.868, 7.695, 15.391], [4.657, 3.676, 16.611], [7.881, 0.483, 14.74], [7.548, 8.684, 15.282], [4.023, 6.849, 15.416], [8.251, 4.308, 17.66], [3.34, 4.265, 13.342], [6.668, 6.135, 19.336], [8.496, 8.165, 15.859], [3.513, 3.909, 16.31], [5.284, 4.271, 17.667], [4.258, 3.562, 13.299], [0.932, 9.162, 17.76], [6.434, 5.412, 13.354]]}, "structure_after_r2SCAN": {"cell_angstrom": [10.5, 10.5, 30.0], "elements": "Si O Si O O O O O O Si O O O O Si Si O Si O Si O O O O Si O Si Si O O Si O O Si Si Si O O O Si O Si O O O Si Si Si Si O O O O O O O O O O O Si Si O O Si O O Si O O O O O O O Hf Hf O O Hf O O O Hf O O Hf O Hf O O Hf O Hf O O Hf Hf O O Hf O O Hf O O O O Hf Hf Hf O O O O O Hf O Hf O O O O O O O O Hf Hf O O O Hf Hf Hf O O O O O O Hf Hf O C Ag O O O C O O C Ag O O O C O C O O O O C", "tags": "000101000011010100011110011110011111011001010010000110010001110111100011112121111121212121212111112212112121222211122122222112111221221212221222111111111111111111111", "positions_angstrom": [[9.522, 5.212, 6.434], [1.116, 10.161, 7.645], [8.882, 2.516, 6.428], [1.527, 9.886, 11.687], [2.77, 6.05, 5.602], [8.227, 2.937, 12.415], [8.828, 3.955, 5.651], [6.67, 3.954, 9.0], [2.35, 8.626, 5.72], [1.227, 9.735, 6.055], [0.43, 7.548, 12.452], [9.17, 5.504, 12.491], [7.623, 1.512, 6.16], [4.59, 8.313, 10.06], [9.323, 7.994, 6.374], [3.388, 4.425, 9.175], [2.025, 3.406, 5.34], [4.542, 7.228, 8.885], [2.175, 1.933, 7.39], [2.688, 0.403, 11.154], [8.599, 1.19, 10.507], [0.766, 1.866, 9.543], [2.37, 1.925, 11.585], [5.944, 7.46, 8.066], [6.15, 8.318, 6.686], [4.079, 10.309, 11.716], [9.436, 7.048, 12.019], [10.282, 8.021, 9.431], [2.8, 0.315, 9.526], [8.635, 5.38, 7.802], [1.447, 2.0, 5.933], [7.372, 9.39, 10.504], [6.207, 2.094, 10.922], [7.234, 9.192, 12.126], [9.254, 4.045, 11.766], [1.343, 2.864, 10.728], [1.71, 0.561, 5.212], [4.275, 3.116, 9.486], [5.781, 8.539, 12.43], [3.375, 7.465, 6.17], [9.518, 6.581, 5.592], [7.567, 1.637, 11.679], [7.717, 8.217, 6.266], [4.245, 5.764, 9.532], [3.365, 7.484, 7.796], [2.111, 4.739, 6.316], [1.589, 8.258, 11.576], [8.258, 4.146, 8.777], [6.875, 0.624, 7.327], [3.033, 4.495, 7.611], [9.944, 7.774, 7.88], [7.359, 0.292, 12.636], [0.239, 3.403, 11.778], [5.924, 9.937, 6.779], [8.842, 2.826, 8.025], [9.912, 9.561, 9.788], [4.935, 7.755, 5.715], [0.576, 4.932, 6.814], [10.242, 9.147, 5.686], [1.307, 7.842, 10.0], [8.485, 10.282, 9.72], [5.802, 2.658, 9.449], [5.98, 1.523, 8.319], [9.366, 7.071, 10.385], [4.405, 8.717, 11.605], [8.92, 4.287, 10.215], [8.358, 8.124, 12.594], [1.67, 0.915, 8.542], [10.326, 1.927, 6.056], [8.086, 10.448, 8.172], [2.059, 4.182, 10.082], [3.09, 7.867, 12.101], [6.289, 2.584, 18.988], [2.75, 7.429, 19.466], [0.882, 5.546, 25.122], [0.822, 0.908, 19.479], [7.887, 6.991, 23.592], [9.682, 1.984, 19.37], [7.823, 9.626, 20.638], [9.526, 8.7, 21.054], [4.746, 1.646, 14.113], [0.9, 9.831, 20.806], [6.13, 3.155, 23.116], [9.413, 3.157, 20.946], [0.875, 3.102, 25.06], [4.298, 7.166, 21.529], [2.631, 4.398, 24.698], [0.851, 7.278, 21.392], [6.132, 4.405, 24.703], [4.398, 1.902, 21.496], [4.385, 10.796, 25.119], [0.947, 6.227, 19.566], [9.629, 8.398, 23.101], [2.83, 3.065, 20.892], [7.874, 1.922, 21.512], [2.474, 1.917, 19.335], [6.548, 3.684, 17.355], [6.135, 2.892, 20.915], [6.135, 11.125, 23.306], [7.888, 10.803, 25.117], [-0.317, 8.353, 17.397], [2.635, 5.869, 23.307], [8.124, 9.052, 17.253], [6.153, 8.54, 20.991], [9.632, 11.124, 23.295], [4.651, 3.529, 16.441], [2.63, 3.148, 23.111], [9.252, 8.292, 15.538], [4.385, 1.739, 23.597], [9.635, 9.652, 24.685], [0.883, 1.736, 23.584], [9.624, 3.152, 23.105], [4.649, 4.329, 20.797], [7.614, 4.367, 20.844], [8.01, 7.229, 21.507], [7.883, 3.11, 25.068], [4.385, 6.987, 23.595], [0.866, 2.242, 21.397], [2.636, 9.65, 24.689], [6.145, 8.403, 23.11], [2.638, 8.396, 23.106], [2.637, 11.121, 23.298], [4.379, 5.548, 25.127], [0.709, 6.73, 17.692], [9.945, 4.959, 20.083], [0.884, 8.355, 25.054], [6.061, 5.285, 13.031], [2.751, 8.666, 21.03], [8.049, 5.962, 19.73], [7.895, 8.359, 25.067], [6.134, 5.876, 23.313], [9.511, 7.601, 19.342], [7.883, 1.743, 23.59], [0.884, 6.982, 23.588], [4.243, 5.982, 19.784], [4.378, 3.105, 25.072], [2.357, 4.865, 19.99], [4.39, 8.356, 25.065], [7.884, 5.553, 25.124], [9.634, 5.87, 23.303], [4.467, 9.569, 20.686], [6.14, 9.653, 24.695], [9.63, 4.399, 24.694], [0.886, 10.796, 25.109], [2.544, 8.153, 15.638], [7.98, 11.332, 18.033], [1.342, 5.595, 14.454], [6.723, 5.16, 15.257], [3.123, 11.556, 15.659], [3.933, 1.378, 14.896], [7.648, 2.51, 16.37], [1.485, 8.625, 15.797], [3.952, 4.474, 17.008], [7.28, 1.01, 14.938], [7.234, 9.223, 15.163], [3.606, 7.741, 15.443], [7.689, 5.176, 18.022], [2.238, 4.906, 14.155], [6.129, 6.97, 19.687], [8.138, 8.871, 15.932], [2.807, 4.787, 16.78], [4.712, 5.151, 17.94], [3.124, 4.226, 13.793], [0.426, 10.016, 18.092], [6.381, 5.206, 14.14]]}, "run_times": ["melt and quench of 2 cells with the learned potential PET-MAD, 64 runs (165 atoms): 2,186 to 5,695 s each on 4 vCPUs (AMD EPYC, Intel Xeon).", "r²SCAN relaxation, 126 runs (165 atoms): 220 to 1,682 s each on 16 vCPUs (AMD EPYC, Intel Xeon).", "HSE06 single point, 4 runs (165 atoms): 579 to 944 s each on 16 vCPUs (AMD EPYC, Intel Xeon)."]}